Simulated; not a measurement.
{"formula": "Sr7GeN6", "space_group": "Pbcn", "property": "doping limits", "method": {"name": "r²SCAN supercells of the charged native defects, at one k-point, corrected for their size, and set against HSE06's band edges", "program": "VASP 6.6.1, with our DFT code for the band edges and the permittivity, and pydefect 0.10.1 for the correction", "known_error": "Where two crystals' limits differed by 0.75 eV or more, the one with the lower value had reached the higher measured carrier density in 26 of 26 p-type pairs, mostly against three oxides, and 36 of 47 n-type ones, and in wide gaps the limits can be too hopeful by 0.7 eV or more."}, "notes": ["The limits are from vacancies of Sr, Ge and N; interstitial Sr, Ge and N; the antisites N on Sr, N on Ge, Sr on N, Ge on N and Ge on Sr. Of the sites of Sr, only three were calculated. Net charges are in brackets, with any spin. With its electrons paired, each is taken at its usual charges, or, if it has none, at growing charges of both signs, up to one that is too great for it, and beyond 4 only as far as its ions' full charges lead. Unpaired electrons are tried where one of those states has a level for them. A listed state needn't be the defect's stable one anywhere in the gap, and at a high charge may include carriers that the host traps beside it. The supercell has 112 atoms, and its images lie 13.1 Å apart. There, at one mean-value k-point, away from Γ, VASP relaxed 184 defect structures with PBEsol, and then, with r²SCAN, each defect's best at each charge that it held. A relaxation stops, often at its first step in the second functional, once it is predicted to gain under 4 meV more in the first or 8 meV in the second, and that gain is counted. One that runs out of steps may have up to 50 meV left. The size correction (after Kumagai and Oba) uses a static permittivity of 17 to 20 by axis.", "A limit is the Fermi level at which the first of these native defects costs nothing, and says nothing of whether a dopant dissolves or is shallow.", "The remaining notes are on the crystal's structure and ground state.", "The gap in r²SCAN is typically 20 to 30% too narrow, by our tests."], "values": {"host_band_gap_eV": 2.15, "p_type_limit_above_valence_band_eV": 0.82, "n_type_limit_below_conduction_band_eV": -0.43, "growth_for_these_limits": "the one that needs the least gas"}, "structure": {"cell": {"a": 11.555, "b": 6.565, "c": 13.832}, "sites": [["Sr", "4c", 0, 0.0624, 0.25], ["Sr", "8d", 0.0383, 0.2367, 0.5211], ["Sr", "8d", 0.205, 0.3914, 0.1228], ["Sr", "8d", 0.2253, 0.3555, 0.8741], ["Ge", "4c", 0, 0.5725, 0.25], ["N", "8d", 0.0448, 0.4043, 0.3559], ["N", "8d", 0.1264, 0.2572, 0.7091], ["N", "8d", 0.1661, 0.0945, 0.9975]], "relaxed_in": "r²SCAN", "starting_structure": "a measured one from the Crystallography Open Database"}, "ground_state": {"method": "r²SCAN", "program": "our DFT code", "energy_above_hull_meV_per_atom": 0, "magnetic_order": "none"}, "notes_on_the_results": {"notes": ["Aligned by the mean electrostatic potential, HSE06's valence-band top lies 0.53 eV below r²SCAN's, and its conduction-band bottom 0.03 eV below r²SCAN's, whose gap is 1.65 eV with the supercell's settings. The chemical potentials are bounded by the crystal's competing phases, calculated in our DFT code with r²SCAN at 0 K, and by N₂ at 1000 K and 1 bar, with free energies from CODATA and the NIST-JANAF tables. Any lower form of its own formula is ignored.", "p-type limit: 0.82 eV, counted from the valence-band top into the gap. With the Fermi level there, the N vacancy (2+, spin 1/2) costs nothing. This is with chemical potentials, counted from the elements at 0 K, of −0.54 eV for Sr, −1.08 eV for Ge and −0.97 eV for N, in equilibrium with solid Sr₂N from the Materials Project and solid Sr₃GeN₃ from OQMD. By these energies the crystal can't form from N₂ at 1000 K and 1 bar (−1.03 eV for N), so the growth that needs the least of that gas is taken, whether or not it is the best. For p-type doping it is usually the worst. The limit depends on how stable solid Sr₃GeN₃ really is, for which only a predicted structure was used.", "In that growth, with the Fermi level at the valence-band top, the formation energies, in the order in which the donors would pin it, are −1.65 eV for the N vacancy (2+, spin 1/2), −0.76 eV for the N vacancy (+), −2.17 eV for the N vacancy (3+), −1.92 eV for Sr on N (5+), −1.43 eV for Sr on N (4+, spin 1/2), −0.77 eV for Sr on N (3+), −0.24 eV for interstitial N (+, spin 1), −0.44 eV for Ge on Sr (2+), −0.37 eV for interstitial Sr (2+), −0.68 eV for Ge on N (5+), −0.53 eV for interstitial Ge (4+), −0.40 eV for interstitial N (3+), −0.02 eV for Ge on N (4+, spin 1/2), 0.28 eV for Ge on N (3+), 0.46 eV for interstitial Ge (3+, spin 1/2), 0.45 eV for interstitial Ge (2+), 0.65 eV for Ge on N (2+, spin 1/2), 1.45 eV for N on Sr (3+), 1.08 eV for Sr on N (2+, spin 1/2), 0.87 eV for Ge on Sr (+, spin 1/2), 2.15 eV for N on Sr (2+, spin 1/2), 2.28 eV for N on Ge (2+, spin 1/2), 1.61 eV for Ge on N (+), 1.76 eV for interstitial Ge (+, spin 1/2), 3.11 eV for N on Sr (+), 3.12 eV for N on Ge (+) and 3.54 eV for Sr on N (+). Where a defect costs more at a greater charge, by these energies it never takes that charge with the Fermi level in the gap. Around the N vacancy (2+, spin 1/2), its nearest Ge (at first 1.91 Å away) moves about 0.1 Å outwards.", "n-type limit: −0.43 eV, counted from the conduction-band bottom into the gap, and so inside the band. Only with the Fermi level there would the Sr vacancy (2−) cost nothing. This is in the same growth. The limit depends on how stable solid Sr₃GeN₃ really is, for which only a predicted structure was used.", "In that growth, with the Fermi level at the conduction-band bottom, the formation energies, in the order in which the acceptors would pin it, are 0.86 eV for the Sr vacancy (2−), 2.57 eV for the Ge vacancy (4−), 2.02 eV for N on Sr (3−), 1.90 eV for N on Sr (2−, spin 1/2), 2.97 eV for interstitial N (3−), 4.98 eV for N on Sr (5−), 4.01 eV for N on Sr (4−, spin 1/2), 3.09 eV for the Ge vacancy (3−, spin 1/2), 1.22 eV for interstitial N (−), 2.59 eV for interstitial N (2−, spin 1/2), 4.70 eV for N on Ge (3−), 1.90 eV for Ge on N (−), 2.01 eV for the Sr vacancy (−, spin 1/2), 2.07 eV for N on Sr (−, spin 1), 2.08 eV for the N vacancy (−), 4.35 eV for N on Ge (2−, spin 1/2) and 4.29 eV for N on Ge (−). Where a defect costs more at a greater charge, by these energies it never takes that charge with the Fermi level in the gap. For N on Ge (5−) there is only a rough estimate from PBEsol, by which it would pin the Fermi level later. Around the Sr vacancy (2−), its 5 nearest N (at first 2.54 to 3.06 Å away) move about 0.25 Å outwards.", "Interstitial N (2+), N on Ge (3+), Ge on N (7+) and Ge on N (6+) are left out, since each doesn't hold that charge here, and takes electrons from the valence band or from distant atoms. The N vacancy (3−), the N vacancy (2−), N on Ge (7−), N on Ge (6−), Sr on N (−), Ge on N (3−) and Ge on N (2−) are left out, since each doesn't hold that charge here, and gives electrons to the conduction band or to distant atoms. Whether a defect holds a charge was tested only in PBEsol or r²SCAN, so a state that is left out might be held with the Fermi level between r²SCAN's band edge and HSE06's."]}, "run_times": {"this_property": ["Our DFT code, r²SCAN single point (56 atoms, 8 k-points): 30 s on 4 vCPUs (AMD EPYC).", "Our DFT code, HSE06 single point with band energies (56 atoms, 6 k-points, bands at 1 k-point): 3.9 min on 32 vCPUs (AMD EPYC).", "Our DFT code, r²SCAN single point with band energies (56 atoms, 45 k-points, bands at 4 k-points): 21 s on 16 vCPUs (AMD EPYC).", "Our DFT code, r²SCAN DFPT Γ-point phonons, permittivity and Born charges with their ground state (56 atoms, 16 k-points, further k-points of its own for the field's response): 6.5 min on 16 vCPUs (AMD EPYC).", "pydefect, finite-size charge corrections, 231 runs: 2 to 4 s each on 4 vCPUs, summing to 9.1 min.", "Its runs, timed or not, include those on the perfect crystal, and any on an element, but not those behind its hull of competing phases."]}}